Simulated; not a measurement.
{"formula": "Y8Sb3Te4", "space_group": "C2/m", "property": "Bader charges", "method": {"name": "r²SCAN+rVV10, with Bader's analysis of the density", "program": "our DFT code", "known_error": "In our tests on over 100 crystals, our DFT code's and VASP's mean charges of an element differed by 0.01 e in the median, and by about 0.3 e at most, in perchlorates, where our DFT code's match a calculation with all the electrons."}, "notes": ["Sites are numbered by element in the order of the structure's list, and are given only where an element's atoms differ by 0.05 e or more.", "A Bader charge is not an oxidation state: in a salt it's usually smaller, and in an alloy it also counts how the atoms share the space.", "Our own script averages the atoms' charges, and gives any maximum of the density on a bond between two like atoms of a non-metal or metalloid to those atoms.", "Electrons between the atoms, as in an electride, count as an atom's unless the density has a maximum there.", "The values leave out spin–orbit coupling."], "structure": {"cell": {"a": 12.174, "b": 12.194, "c": 8.604, "beta": 134.84}, "sites": [["Y", "4g", 0, 0.2463, 0], ["Y", "4h", 0, 0.2443, 0.5], ["Y", "4i", 0.2397, 0, 0.495], ["Y", "4i", 0.2436, 0, 0.9928], ["Sb", "2a", 0, 0, 0], ["Sb", "4f", 0.25, 0.25, 0.5], ["Te", "2b", 0, 0.5, 0], ["Te", "2d", 0, 0.5, 0.5], ["Te", "4e", 0.25, 0.25, 0]], "relaxed_in": "r²SCAN+rVV10", "starting_structure": "a calculated one from the Alexandria database"}, "values": {"mean_charges_e": {"Y": 1.54, "Sb": -1.97, "Te": -1.6}, "charges_of_unlike_sites_e": {"Y1": 1.7, "Y2": 1.49, "Y3": 1.53, "Y4": 1.44, "Te1": -1.61, "Te2": -1.5, "Te3": -1.65}, "mean_basin_volumes_Å3": {"Y": 20.0, "Sb": 42.8, "Te": 41.0}}, "ground_state": {"method": "r²SCAN+rVV10", "program": "our DFT code", "energy_above_hull_meV_per_atom": 71, "magnetic_order": "none"}, "run_times": {"this_property": ["Our DFT code, r²SCAN+rVV10 single point with Bader charges (15 atoms, 192 k-points): 36 s on 16 vCPUs (Intel Xeon)."]}}